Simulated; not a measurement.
{"formula": "NiVTe2", "space_group": "Pmna", "property": "plasma frequency and Fermi velocity", "method": {"name": "r²SCAN+rVV10", "program": "The DFT code and BoltzTraP2 26.3.1", "known_error": "In our tests on 28 metals, its plasma frequencies missed the measured ones by 13% in the median and were mostly too high, most of all in the magnets Fe and FeSn, at 1.7 and 2.6 times the measured."}, "notes": ["BoltzTraP2 interpolated the bands from 270 irreducible k-points. The sums over the Fermi surface are at 300 K, without spin–orbit coupling. The plasma frequency is Drude's, unscreened. All electrons are taken to have one mean free path λ, which isn't calculated. Correlations that make electrons heavier are left out.", "These are the figures of the magnetic order that is given, and can change much with that order.", "The remaining notes are on the crystal's structure and ground state.", "r²SCAN+rVV10 can give a metal moments that are too large, or that the real one lacks, and can choose the wrong order."], "caution": "Some of these results are doubtful; see the notes after them.", "values": {"plasma_frequency_eV": 0.91, "rms_fermi_velocity_1e5_m_per_s": 2.1, "resistivity_times_mean_free_path_1e-16_ohm_m2": 132, "lowest_plasma_frequency_eV": 0.74, "highest_plasma_frequency_eV": 1.18, "resistivity_times_mean_free_path_along_best_axis_1e-16_ohm_m2": 81.5, "resistivity_times_mean_free_path_along_worst_axis_1e-16_ohm_m2": 221}, "structure": {"cell": {"a": 7.852, "b": 7.274, "c": 6.132}, "sites": [["Ni", "4h", 0, 0.1204, 0.151], ["V", "4e", 0.2871, 0, 0], ["Te", "4g", 0.25, 0.3144, 0.25], ["Te", "4h", 0, 0.2117, 0.7521]], "relaxed_in": "r²SCAN+rVV10", "starting_structure": "a calculated one, made by putting other elements into a structure from the Materials Project or the Crystallography Open Database and relaxing it with the learned potential PET-OMat"}, "ground_state": {"method": "r²SCAN+rVV10", "program": "dft", "energy_above_hull_meV_per_atom": 13, "magnetic_order": "antiferromagnetic"}, "notes_on_the_results": {"notes": ["The plasma frequency is 1.18 eV along c, 0.76 along a and 0.74 along b, with a root mean square of 0.91. On their own k-mesh, these sums have 0.16 states per eV and atom at the Fermi level.", "The resistivity times λ is 81.5 × 10⁻¹⁶ Ω m² along c, 169 along a and 221 along b, with a harmonic mean of 132.", "In this method it has few carriers, whose number rests on a slight overlap of the bands, so these figures are only rough.", "The remaining notes are on the crystal's structure and ground state.", "A non-collinear magnetic order, of which none was calculated, is likely to be lower.", "Against the structure on which the magnetic orders were first compared, the lowest one's relaxation strains the crystal by up to 1.3% and shifts atoms by up to 0.08 Å."]}, "run_times": {"this_property": ["r²SCAN+rVV10 single point with band energies, 5 runs (16 atoms, 240 k-points, spin-polarised): from 84 s (bands at 54 k-points) to 6.3 min (bands at 320 k-points) on 16 vCPUs (Intel Xeon), summing to 17 min.", "BoltzTraP2, band interpolation and Boltzmann transport, 3 runs (16 atoms): from 3 s (16 bands, 54 irreducible k-points) to 4 s (14 bands, 270 irreducible k-points) on 4 vCPUs (AMD EPYC), summing to 10 s.", "Together these used 4.6 vCPU-hours."]}}